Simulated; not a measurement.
{"formula": "Ce3Tb5N8", "space_group": "R-3m", "property": "magnetic ground state among collinear orders", "method": {"name": "r²SCAN", "program": "our DFT code", "known_error": "On compounds of Ce, Yb and the actinides in our tests, it told rightly whether a magnet has a net moment or is an antiferromagnet in 29 of 41, and gave moments to 30 of 43 that have no magnetic order. Its competing phases and elements may have used any of our builds. Put on one zero, their energies agreed within 0.13 meV per atom in nine of ten, but about one magnetic run in fifty ended in another state."}, "notes": ["The moments are spins alone, and a site's is that within a sphere whose radius is about 0.4 of its atom's shortest bond.", "Tb is calculated as trivalent, with its 4f electrons held in the core, so their moment and levels are left out. Its PAW file is pslibrary's, regenerated with an added f projector that was set by agreement with VASP.", "r²SCAN leaves the 4f electron of trivalent Ce at the Fermi level, which can make an insulator a metal. A partly filled 4f shell has several states in r²SCAN, and a calculation can end in one that is up to 0.1 eV per atom above the lowest.", "r²SCAN can give a metal moments that are too large, or that the real one lacks, and can choose the wrong order.", "The moment on Ce is the spin alone, without the orbital moment, which opposes the spin and is usually larger."], "caution": "Some of these results are doubtful; see the notes after them.", "structure": {"cell": {"a": 7.038, "c": 17.267}, "sites": [["Ce", "9d", 0.5, 0, 0.5], ["Tb", "3a", 0, 0, 0], ["Tb", "3b", 0, 0, 0.5], ["Tb", "9e", 0.5, 0, 0], ["N", "6c", 0, 0, 0.2515], ["N", "18h", 0.1669, 0.8331, 0.0831]], "relaxed_in": "r²SCAN", "starting_structure": "a calculated one from the Alexandria database"}, "values": {"magnetic_order_without_the_4f_moments_of_Tb": "antiferromagnetic", "kind_of_order_is_decided_in_this_method": false, "net_moment_without_the_4f_moments_of_Tb_μB_per_formula_unit": 0.0, "site_moments_without_the_4f_moments_of_Tb_μB": {"Ce": [0.48, -0.48]}, "list_of_orders": [{"order": "the ground state's order (spins opposed in none of the Ce–Ce pairs at 3.52 Å and half at 6.10 Å)", "energy_meV_per_magnetic_atom": -1.5}, {"order": "parallel spins", "energy_meV_per_magnetic_atom": 0}, {"order": "spins opposed in 1/3 of the Ce–Ce pairs at 3.52 Å and 2/3 at 6.10 Å", "energy_meV_per_magnetic_atom": 9.3}, {"order": "spins opposed in 1/3 of the Ce–Ce pairs at 3.52 Å and half at 6.10 Å", "energy_meV_per_magnetic_atom": 9.4}]}, "ground_state": {"method": "r²SCAN", "program": "our DFT code", "energy_above_hull_meV_per_atom": 8}, "notes_on_the_results": {"notes": ["By their coarse meshes of k-points, the list's energies can be several meV off.", "The magnetic order is undecided, since the lowest states are too close to rank with confidence. One of them has a net moment of 1.7 μB per formula unit, and the values are for another. Spins are parallel out to 3.52 Å, and opposed in half of the Ce–Ce pairs at 6.10 Å and in half at 7.04 Å. The spins form alternating (001) layers, 5.8 Å apart.", "This is the lowest state found from nine collinear starts. The list's distances and energies, per Ce, are from rougher runs with fewer k-points, on the structure relaxed from parallel spins. With the full k-points, and relaxed only where that promised a gain, this state lies 0.3 meV per Ce below parallel spins. Relaxing this order promised next to no gain, so its structure is the one to which the parallel start relaxed. The list leaves out further states, from +18.0 up."]}}